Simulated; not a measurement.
{"formula": "Sb3AsSe6", "space_group": "P2_1/m", "property": "surface energy and band edges", "of": {"face": "(1 0 -1)", "termination": "Se, with Sb at 0.55 Å beneath it as cut"}, "method": {"name": "r²SCAN+rVV10 on a slab, with HSE06 for the band edges that are marked so", "program": "dft", "known_error": "In our tests on ten faces, ionisation energies were on average 0.4 eV off in HSE06 and 0.8 in r²SCAN, and up to 1.1 and 1.7 too low (MgO), and seven faces' affinities 0.3 and 0.4 eV off on average, and up to 0.9 and 1.2; the surface energy is untested."}, "notes": ["Layers, chains or molecules can stay where the learned potential left them, with forces under the limit, so the outer atoms' moves are unsure.", "The cut breaks 3.5 Sb–Se (2.79 Å) bonds per nm², for the two new faces together.", "The slab is bare and stoichiometric. A learned potential (PET-OMat) chose its cut and starting positions, from which r²SCAN+rVV10 relaxed it, with its middle held. A reconstruction may have been missed.", "The values leave out spin–orbit coupling."], "caution": "The crystal's structure or ground state is in some doubt; see the notes after the results.", "structure": {"cell": {"a": 11.885, "b": 3.915, "c": 12.497, "beta": 106.19}, "sites": [["Sb", "2e", 0.0604, 0.25, 0.3418], ["Sb", "2e", 0.4304, 0.25, 0.8607], ["Sb", "2e", 0.645, 0.25, 0.5652], ["As", "2e", 0.8254, 0.25, 0.0534], ["Se", "2e", 0.0347, 0.25, 0.8815], ["Se", "2e", 0.2438, 0.25, 0.2669], ["Se", "2e", 0.3849, 0.25, 0.0552], ["Se", "2e", 0.4249, 0.25, 0.604], ["Se", "2e", 0.7478, 0.25, 0.2128], ["Se", "2e", 0.8666, 0.25, 0.5075]], "relaxed_in": "r²SCAN+rVV10", "starting_structure": "a calculated one from the Alexandria database", "slab": {"atoms": 60, "thickness_A": 29.2, "surface_cell": {"a": 3.92, "b": 14.65, "gamma": 90.0}}}, "values": {"surface_energy_J_per_m2": 0.26, "ionisation_energy_eV": 5.02, "electron_affinity_eV": 4.88, "ionisation_energy_hse06_eV": 5.16, "electron_affinity_hse06_eV": 4.76, "gap_at_face_eV": 0.14, "tensile_surface_stress_averaged_over_directions_N_per_m": 0.1, "outer_atoms_move_out_from_slab_middle_A": {"Se": -0.04}}, "ground_state": {"method": "r²SCAN+rVV10", "program": "dft", "energy_above_hull_meV_per_atom": 44, "magnetic_order": "none"}, "notes_on_the_results": {"notes": ["Another cut of this face gives 0.24 J/m², as the mean of its two sides.", "The remaining notes are on the crystal's structure and ground state.", "The ground state's band edges weren't searched for again with spin–orbit coupling, so its gap with that may be too wide.", "In r²SCAN+rVV10, a gap as narrow as this crystal's is often half the real one, or less."]}, "run_times": {"this_property": ["The learned potential PET-OMat, first guess at the structure, which DFT may not use (20 atoms): 14 s on 4 vCPUs (AMD EPYC).", "The learned potential PET-OMat, screening and relaxations of candidate slabs, 3 runs (at most 128 atoms): from 56 s (1 face) to 8.7 min (13 faces) on 16 vCPUs (AMD EPYC), summing to 11 min.", "r²SCAN+rVV10 relaxation in a fixed cell, 8 runs (cell with vacuum): from 27 s (20 atoms, 12 k-points, 6 steps) to 5.4 min (60 atoms, 12 k-points, 14 steps) on 16 vCPUs (AMD EPYC), summing to 14 min.", "r²SCAN+rVV10 single point, 16 runs: from 13 s (20 atoms, 72 k-points) to 1.7 min (60 atoms, 16 k-points, cell with vacuum) on 16 vCPUs (AMD EPYC), summing to 12 min.", "r²SCAN+rVV10 single point (20 atoms, 10 k-points, cell with vacuum): 33 s on 4 vCPUs (AMD EPYC).", "r²SCAN+rVV10 single point with band energies, 6 runs: from 9 s (20 atoms, 36 k-points, bands at 1 k-point) to 3.4 min (60 atoms, 16 k-points, bands at 21 k-points, cell with vacuum) on 16 vCPUs (AMD EPYC), summing to 9.1 min.", "HSE06 single point with band energies (20 atoms, 36 k-points, bands at 2 k-points): 53 s on 32 vCPUs (AMD EPYC).", "HSE06 single point with band energies, 2 runs (20 atoms, 36 k-points): 63 s (bands at 10 k-points) and 71 s (bands at 9 k-points) on 32 vCPUs (AMD EPYC).", "HSE06 single point, 4 runs (cell with vacuum): from 68 s (20 atoms, 10 k-points) to 3.6 min (40 atoms, 10 k-points) on 16 vCPUs (AMD EPYC), summing to 12 min.", "Together these used 17 vCPU-hours.", "These runs were for 4 cuts of its faces together."]}}